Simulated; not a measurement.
{"formula": "SrZnO2", "space_group": "Pna2_1", "property": "band gap under pressure", "method": {"name": "r²SCAN, from cells of slightly less and more volume with the shape and atoms relaxed, at 0 K", "program": "dft", "known_error": "In our tests of r²SCAN on nine mostly stiff crystals without moments, the gap's dE/d ln V was on average 1.0 eV from the measured one and its dE/dP 7 meV per GPa, though a soft crystal's error per GPa can be many times that."}, "notes": ["The remaining notes are on the crystal's structure and ground state.", "The gap of an oxide of Zn, Cd, In or tetravalent Sn in r²SCAN is often half the real one."], "structure": {"cell": {"a": 6.274, "b": 7.218, "c": 5.542}, "sites": [["Sr", "4a", 0.1265, 0.1138, 0], ["Zn", "4a", 0.0728, 0.6309, 0.013], ["O", "4a", 0.0185, 0.5996, 0.3608], ["O", "4a", 0.1132, 0.1506, 0.4434]], "relaxed_in": "r²SCAN", "starting_structure": "a calculated one from the Alexandria database"}, "values": {"gap_slope_with_pressure_meV_per_GPa": 23.2, "gap_slope_with_log_volume_eV": -2.1, "least_direct_gap_slope_with_log_volume_eV": -2.1, "hydrostatic_bulk_modulus_GPa": 90.5}, "ground_state": {"method": "r²SCAN", "program": "dft", "energy_above_hull_meV_per_atom": 87, "band_gap_eV": 2.5, "magnetic_order": "none"}, "notes_on_the_results": {"notes": ["With 2% less and more volume (steps of 0.02 in ln V), and the shape and atoms relaxed, the pressure changes by +1.87 and −1.75 GPa, which is a bulk modulus of 90.5 GPa. Each 1% of volume changes a by 0.34%, b by 0.25% and c by 0.41%.", "The r²SCAN gap changes by +41 meV when squeezed and by −43 meV when stretched, so dE/d ln V is −2.10 eV and dE/dP is 23.2 meV per GPa.", "The gap stays direct, so the least direct gap has nearly the same slope.", "The remaining notes are on the crystal's structure and ground state.", "The crystal lies 87 meV per atom above another structure of this formula, a measured one (COD 1540012) in space group Pnma."]}, "run_times": {"this_property": ["r²SCAN relaxation in a fixed cell, 8 runs (16 atoms, 160 k-points): from 12 s (1 step) to 26 s (4 steps) on 16 vCPUs (AMD EPYC), summing to 2.5 min.", "r²SCAN single point with band energies, 3 runs (16 atoms, bands at 47 k-points): from 32 s (36 k-points) to 35 s (48 k-points) on 4 vCPUs (AMD EPYC), summing to 99 s.", "Together these used 46 vCPU-minutes."]}}